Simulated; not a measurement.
{"formula": "Yb2MgSi2", "space_group": "P4/mbm", "property": "surface energy and work function", "of": {"face": "(1 0 0)", "terminations": ["Mg, with Si at 0.84 Å beneath it as cut", "Si, with Yb at 0.42 Å beneath it as cut"]}, "method": {"name": "r²SCAN on a slab", "program": "dft", "known_error": "In our r²SCAN tests on four faces of Fe and Ni, work functions were 0.25 to 1.0 eV too low, and Fe's mean surface energy matched measurement; other magnets' are untested."}, "notes": ["The slab was started in the crystal's magnetic order, and no other was tried at the face.", "Its f electrons can settle in other orbitals than the crystal's, which isn't checked directly. In our tests that moved a metal's surface energy by about 0.1 J/m², and made an oxide's far too high.", "The surface stress is rough: in our test on one face of a metal, it went from 0.8 to 1.9 N/m with the mesh and the thickness.", "The moments are sizes, for each element's outermost atoms, however deep those lie. Each is within a sphere whose radius is about 0.4 of its atom's shortest bond, so a change in that bond at the face changes the value by that alone.", "The slab's two sides differ, so its energy and stress are their means, and any pair of numbers is in the order of the terminations.", "The slab is bare and stoichiometric. A learned potential (PET-OMat) chose its cut and starting positions, from which r²SCAN relaxed it, with its middle held. A reconstruction may have been missed, and no other thickness was tried.", "The values leave out spin–orbit coupling.", "The remaining notes are on the crystal's structure and ground state.", "r²SCAN binds trivalent Yb too weakly, by about 0.6 eV for each Yb atom beyond its usual error, and divalent YbCl₂ by 0.4, in our tests against measurement. It also puts Yb's filled 4f levels too high, which narrows the gap of a compound of divalent Yb or closes it."], "caution": "The crystal's structure or ground state is in some doubt; see the notes after the results.", "values": {"mean_surface_energy_J_per_m2": 1.4, "work_function_eV": [3.81, 3.72], "mean_tensile_surface_stress_averaged_over_directions_N_per_m": 0.6, "outer_atoms_move_out_from_slab_middle_A": [{"Mg": -0.12}, {"Si": -0.2}], "moment_within_spheres_of_topmost_atoms_μB": [{"Yb": 0.33}, {"Yb": 0.16}], "their_moment_within_spheres_in_the_crystal_μB": [{"Yb": 0.32}, {"Yb": 0.32}]}, "structure": {"cell": {"a": 7.148, "c": 4.251}, "sites": [["Yb", "4g", 0.1761, 0.6761, 0], ["Mg", "2b", 0, 0, 0.5], ["Si", "4h", 0.383, 0.883, 0.5]], "relaxed_in": "r²SCAN", "starting_structure": "a calculated one from the Materials Project", "slab": {"atoms": 20, "thickness_A": 14.3, "surface_cell": {"a": 4.25, "b": 7.15, "gamma": 90.0}}}, "ground_state": {"method": "r²SCAN", "program": "dft", "energy_above_hull_meV_per_atom": 17, "magnetic_order": "antiferromagnetic"}, "notes_on_the_results": {"notes": ["The cut breaks 13.2 Yb–Mg (3.39 Å), 13.2 Yb–Si (3.01 Å), 6.6 Mg–Si (2.86 Å), 3.3 Si–Si (2.37 Å) and 3.3 Yb–Yb (3.56 Å) bonds per nm², for the two new faces together.", "Another cut of this face gives 1.39 J/m².", "The remaining notes are on the crystal's structure and ground state.", "DFT often gives a metal weak moments that the real one lacks, so this one's may not be real.", "Spin–orbit coupling takes the ground state's density of states at the Fermi level from 1.47 to 2.13 per eV per atom. So large a change may come from a sharp peak, and is then unreliable.", "Spin–orbit coupling takes the ground state's largest spin moment from 0.32 to 0.21 μB."]}, "run_times": {"this_property": ["The learned potential PET-OMat, first guess at the structure, which DFT may not use (10 atoms): 8 s on 4 vCPUs (Intel Xeon).", "The learned potential PET-OMat, screening and relaxations of candidate slabs, 3 runs (at most 96 atoms): from 39 s (1 face) to 1.8 min (12 faces) on 16 vCPUs (AMD EPYC), summing to 3.1 min.", "r²SCAN relaxation in a fixed cell, 5 runs (spin-polarised, cell with vacuum): from 3.7 min (20 atoms, 54 k-points, 5 steps) to 12 min (40 atoms, 27 k-points, 6 steps) on 16 vCPUs (Intel Xeon), summing to 41 min.", "r²SCAN single point, 9 runs (spin-polarised): from 74 s (10 atoms, 1,040 k-points) to 30 min (30 atoms, 78 k-points, cell with vacuum) on 16 vCPUs, summing to 77 min.", "Together these used 32 vCPU-hours.", "These runs were for 5 cuts of its faces together."]}}